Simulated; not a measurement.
{"formula": "Sr3MgGeN4", "space_group": "Pnna", "property": "vacancy", "of": {"defect": "N vacancy", "site": ["N", "8e", 0.0152, 0.0839, 0.6641], "charge": 0}, "method": {"name": "r²SCAN supercell, relaxed in a fixed cell", "program": "dft", "known_error": "In 25 pure metals the vacancy's energy was 0.3 eV from the measured one on average and up to 1.1 eV off, and five vacancies other than O's in compounds with a gap were 0.2 to 1.1 eV too low; no alloy or metallic compound was checked, and of magnetic compounds only two oxides, whose O vacancies were 0.3 and 0.9 eV too high."}, "notes": ["It is in a supercell of 72 atoms that repeats every 11.3 Å.", "In the compound the chemical potential of N is at most its element's, and wherever it is lower, the vacancy costs less by as much.", "Only the neutral defect was calculated, though in a crystal with a gap a charged one may cost less.", "An element's sites are numbered in the order in which the structure lists them.", "The remaining notes are on the crystal's structure and ground state.", "The gap in r²SCAN is typically 20 to 30% too narrow, by our tests."], "structure": {"cell": {"a": 5.94, "b": 10.328, "c": 9.613}, "sites": [["Sr", "4c", 0.25, 0, 0.0925], ["Sr", "8e", 0.1127, 0.1532, 0.4094], ["Mg", "4d", 0.6576, 0.25, 0.25], ["Ge", "4c", 0.25, 0, 0.7681], ["N", "8e", 0.0152, 0.0839, 0.6641], ["N", "8e", 0.1175, 0.6364, 0.6284]], "relaxed_in": "r²SCAN", "starting_structure": "a measured one from the Crystallography Open Database"}, "values": {"formation_energy_with_its_atom_put_in_its_element_eV": 2.56, "the_same_with_no_atom_moved_eV": 3.09, "element_as": "N₂ molecules", "change_of_net_moment_muB": 1.0}, "ground_state": {"method": "r²SCAN", "program": "dft", "energy_above_hull_meV_per_atom": 0, "magnetic_order": "none"}, "notes_on_the_results": {"notes": ["Of the sites that DFT relaxed, the cheapest is N1.", "Relaxing moves the nearest atoms: 1 Ge by 0.06 Å inwards; 1 Mg by 0.03 Å outwards.", "The crystal's gap in r²SCAN is 1.98 eV, and the vacancy leaves 1.0 electrons in it, about 0.4 eV above the valence band, and 1.0 electrons in it, about 1.3 eV above the valence band. Further filled levels lie up to about 0.2 eV above the valence band.", "A learned potential (PET-OMat) gave DFT its first guesses, and found no other low minimum by pushing the atoms around this vacancy. Also relaxed: N2, 0.11 eV higher (its largest move is Sr's 0.16 Å and its highest filled level lies about 2.3 eV above the valence band)."]}, "run_times": {"this_property": ["The learned potential PET-OMat, relaxations of a supercell with a vacancy (71 atoms, 2 defect positions): 29 s on 16 vCPUs (AMD EPYC).", "r²SCAN relaxation in a fixed cell, 5 runs (4 k-points): from 24 s (72 atoms, 5 steps) to 64 s (71 atoms, spin-polarised, 5 steps) on 16 vCPUs (Intel Xeon), summing to 3.5 min.", "r²SCAN single point, 8 runs (71 atoms): from 12 s (4 k-points) to 2.0 min (16 k-points, spin-polarised) on 16 vCPUs, summing to 6.2 min.", "r²SCAN single point, 2 runs (36 atoms): 21 s (8 k-points) and 38 s (32 k-points) on 4 vCPUs (Intel Xeon).", "Together these used 2.8 vCPU-hours.", "Its runs, timed or not, include those on the perfect crystal, but not any shared ones behind its element's energy."]}}